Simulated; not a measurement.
{"property": "adsorption energy", "adsorbate": "TiCl4", "adsorbate_name": "titanium tetrachloride", "adsorbate_formula": "Cl4Ti", "surface": "bare Pd(111)", "series": ["Adsorption of compounds of Ti on bare Pd(111), changing the ligands", "Adsorption of the compounds MCl4 on bare Pd(111), changing the central atom M", "Adsorption of TiCl4 on the close-packed faces of bare metals, changing the metal"], "definition": "The energy of the slab with one adsorbate, less those of the relaxed clean slab and the free adsorbate, so that a negative one means binding. It has no zero-point, thermal or spin–orbit term.", "method": "Plane-wave PAW DFT in our DFT code, with a dipole correction and Gaussian smearing of 0.2 eV, extrapolated to none. r²SCAN+rVV10 relaxed the slabs at a cutoff of 570 eV with a shifted 2×2 mesh, and their energies are single points with a shifted 3×3 mesh. rev-vdW-DF2 and vdW-DF2 each relaxed the lowest structure and its references again, with no search of its own (so a looser form may be lower in it) and with the slab scaled to its own lattice, at 510 eV (570 for vdW-DF2). VASP 6.6.1 repeated the main single points at 600 eV, from two starts of the spins and with a free moment. Its slabs had real-space projectors, and each of their starts began with a rough run in RPBE. In at least one of VASP's single points the second start didn't finish, so the first was taken. The free adsorbate is in a box, at Γ with 0.01 eV of smearing. Our DFT code's cutoffs are the middle of a smooth edge, and its single points have its search for lower electronic states. The slab's runs have no spin, though r²SCAN+rVV10 would lower the clean one's free energy at this smearing by 0.43 eV by making it magnetic, which is probably an artefact.", "slab": "The slab was cut from the bulk crystal, with 4 atomic layers. The lowest 2 are held at the bulk's places. Its cell has 64 Pd, and one adsorbate on one side, which is 0.95 per nm².", "search": "The learned potential PET-MAD with D3 and another learned potential proposed poses from 208 starts and 48 further moves. DFT took a few steps in 10 trials, and went on to relax 4. The search was for the whole molecule, and didn't look for its reactions, whose products may lie much lower. Starts were put in contact, so a barrier may lie between the gas and a structure here.", "known_errors": "Against 16 measured energies of NH₃ and small organic molecules on Cu, Ag, Au and Pt, r²SCAN+rVV10 failed our check. It missed them by 0.22 eV on average (31% of their mean), always binding too strongly, and changes between like cases by 0.22 eV (42%). The other methods' errors in the energies were 11% in rev-vdW-DF2, 34% in vdW-DF2 and 55% in RPBE (4 cases). None of those adsorbates had Cl or Ti. Against the RPA on its own structures, on Cu, Ru, Mo and TiN, r²SCAN+rVV10 bound molecules more strongly by 0.42 eV on average (44%, in 38 cases), and atoms and radicals by 0.45 eV (12%, in 17). rev-vdW-DF2 did so by 21% and 13%. In 70 random cases, two searches that were at least as thorough as this one differed by over 0.05 eV in five (by up to 1.2 eV, or about 50%), and in a sixth only one of them found a minimum with the molecule whole. So a lower structure is missed in a few per cent or more. In 25 cases, 1.3 to 2 times the area moved the energy by 0.02 eV on average (1%), and 0.19 at most. On ten metallic faces two more held layers moved CO's and O's energies by 0.06 eV on average (2%), and by 0.13 at most.", "adsorption_energy_eV": {"r²SCAN+rVV10": -2.22, "rev-vdW-DF2": -1.68, "vdW-DF2": -0.81, "r²SCAN+rVV10 in VASP": -2.21}, "agreement": "The 3 functionals agree on the sign. They span 1.41 eV, or 64% of r²SCAN+rVV10's value.", "log10_of_the_desorption_rate_per_s": {"about": "Only an estimate, which takes the binding energy for the barrier. Its prefactor of 1e16 per second is assumed, and could be off by two or three powers of ten. Each 0.1 eV of error in the energy is about another, and r²SCAN+rVV10 mostly binds too strongly, so the true rate is probably higher, and may lie outside the range. A reaction may come first.", "150 °C": {"r²SCAN+rVV10": -10, "range_over_the_functionals": [-10, 6]}, "300 °C": {"r²SCAN+rVV10": -4, "range_over_the_functionals": [-4, 9]}}, "in_r²SCAN+rVV10": {"geometry": {"about": "A bond here is a distance within 0.4 Å of the sum of two covalent radii, or 0.3 Å with H.", "binding": "Its Ti is bonded to 3 Pd of the surface; 4 of its Cl are each bonded to 1 Pd of the surface.", "bonds_to_the_surface": {"adsorbate Ti (which had bonds to 4 Cl) to surface Pd": {"ang": [2.27, 2.82, 3.05], "bond_index_ICOBI": [0.95, 0.26, 0.16]}, "adsorbate Cl (which had bonds to 1 Ti) to surface Pd": {"ang": [2.42, 2.46, 2.48, 2.49], "bond_index_ICOBI": [0.23, 0.21, 0.2, 0.22]}}, "height_of_its_lowest_Ti_over_the_outermost_Pd_ang": 1.99, "its_most_changed_bonds_free_and_adsorbed_ang": {"Ti–Cl": [[2.172, 2.437], [2.172, 2.373], [2.172, 2.37], [2.172, 2.348]]}, "largest_move_in_the_slab_but_for_H_ang": {"Pd": 0.14}, "shortest_distance_to_its_periodic_images_ang": 6.28}, "parts_of_the_energy_eV": {"straining_the_slab": 0.15, "straining_the_adsorbate": 3.11, "between_its_periodic_images_without_the_slab": 0.01, "joining_the_two_in_those_shapes": -5.49}, "rVV10's_term_within_the_whole_eV": -0.79, "bader_charges_e": {"net_on_the_adsorbate's_atoms": -0.32, "at_its_closest_bonds_before_and_after": {"adsorbate Ti (which had bonds to 4 Cl)": [2.03, 1.83], "adsorbate Cl (which had bonds to 1 Ti)": [-0.51, -0.53], "surface Pd": [-0.03, -0.17]}}, "dipole_of_the_free_adsorbate_debye": 0.0, "work_function_clean_and_covered_eV": [5.33, 5.47], "d_band_centre_of_the_clean_site_from_the_fermi_level_eV": {"Pd": -1.82}, "vibrations": {"about": "Harmonic and unscaled. The slab is fixed but for atoms bonded to the adsorbate (unless 6.5 or more times as heavy as their partner), so some modes are partly the slab's. The zero-point change is with all of it fixed. The adsorbed list has only modes with over 12% of their kinetic energy on the adsorbate. Modes against the surface are rough, and those under 100 cm⁻¹ aren't listed.", "free_per_cm": [505, 502, 502, 384, 133, 133, 133, 113, 113], "adsorbed_per_cm": [326, 318, 278, 267, 224, 194, 180, 174, 172, 162, 158, 147, 145, 137, 132, 129, 121, 108], "change_of_zero_point_energy_on_adsorption_eV": 0.0}, "other_relaxed_structures": [{"binding": "Its Ti is bonded to 3 Pd of the surface; 1 of its Cl is bonded to 2 Pd of the surface; 1 of its Cl is bonded to 3 Pd of the surface; 1 of its Cl is bonded to 1 Pd of the surface.", "closest_bonds": ["adsorbate Ti (which had bonds to 4 Cl) to surface Pd, 2.43 Å", "adsorbate Ti (which had bonds to 4 Cl) to surface Pd, 2.67 Å"], "energy_from_the_same_zero_eV": -2.16}], "structure": {"about": "In Å, from the slab's nearest atom, with z along the outward normal.", "cell_ang": [[11.004, 0.0, 0.0], [-5.502, 9.529, 0.0], [0.0, 0.0, 28.0]], "adsorbate": ["Ti 0.50 -0.57 2.14", "Cl -1.54 -1.70 2.55", "Cl 2.49 0.58 2.60", "Cl 1.61 -2.61 2.63", "Cl -0.70 1.52 2.51"], "nearest_atoms_of_the_slab": ["Pd 0.00 0.00 0.00", "Pd 1.41 -2.43 0.22", "Pd -1.38 -2.43 0.21", "Pd 2.80 0.00 0.22", "Pd -1.34 2.34 0.25", "Pd -2.76 -0.02 0.12", "Pd 1.43 2.40 0.12", "Pd 4.18 2.38 0.12", "Pd 2.80 -4.81 0.13", "Pd 4.18 -2.42 0.13", "Pd -4.12 -2.41 0.12", "Pd 0.04 -4.82 0.13"]}}, "as_the_other_functionals_relaxed_it": {"rev-vdW-DF2": {"lattice_longer_by_percent": 0.6, "bond_from_its_Ti_to_Pd_ang": 2.29}, "vdW-DF2": {"lattice_longer_by_percent": 5.1, "binding": "Its Ti is bonded to 2 Pd of the surface; 3 of its Cl are each bonded to 1 Pd of the surface.", "bond_from_its_Ti_to_Pd_ang": 2.42}}, "orbital_levels_from_the_vacuum_eV": {"about": "An empty level within 1.2 eV of the vacuum is left out.", "r²SCAN+rVV10": {"free_adsorbate": {"highest_filled": -8.6, "lowest_empty": -4.53}}}, "runs_below": "They are those on the slab with its adsorbate, and any that ran out of memory. The references' had like inputs, and are left out with their warnings. The first steps were stopped after six on purpose, which our DFT code can call a failure.", "run_times": ["relaxations with a learned potential, and not DFT (69 atoms): 23 s on one shared H100.", "search for poses with the learned potential PET-MAD-S 1.6.0 and D3 (69 atoms): 746 s on 16 vCPUs (Intel Xeon).", "r²SCAN+rVV10 first steps from several poses in our DFT code, 3 runs (69 atoms): 658 to 1,557 s each on 8 vCPUs (AMD EPYC, Intel Xeon).", "r²SCAN+rVV10 relaxation in our DFT code, 3 runs (69 atoms): 202 to 358 s each on 8 vCPUs (AMD EPYC, Intel Xeon).", "r²SCAN+rVV10 forces at displaced structures, for vibrations, in our DFT code (69 atoms): 3,651 s on 8 vCPUs (AMD EPYC).", "r²SCAN+rVV10 single point in our DFT code, 2 runs (69 atoms): 329 to 503 s each on 8 vCPUs (AMD EPYC).", "rev-vdW-DF2 relaxation in our DFT code (69 atoms): 351 s on 8 vCPUs (Intel Xeon).", "rev-vdW-DF2 single point in our DFT code (69 atoms): 93 s on 8 vCPUs (AMD EPYC).", "vdW-DF2 relaxation in our DFT code (69 atoms): 500 s on 8 vCPUs (Intel Xeon).", "vdW-DF2 single point in our DFT code (69 atoms): 69 s on 16 vCPUs (AMD EPYC)."]}